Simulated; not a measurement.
{"material": "amorphous BaMgO₂ on GaN", "family": "amorphous insulators on GaN and silicon carbide", "design": {"channel": "GaN", "host": "Mg", "guest": "Ba", "share": 0.5, "nitrogen": 0}, "what": "one cell of amorphous BaMgO₂", "formula": "Ba27Mg27O54", "method": "Quenched from the melt with the learned potential PET-MAD, which also gave the vibrations, and relaxed with its cell in r²SCAN (our DFT code). The gap with vibrations is from one snapshot, so its difference from the gap at rest is noisy. A gap is at Γ. It passes over one filled level for every 20 anions, and up to as many empty ones that are spread over fewer than ten atoms. The optical permittivity is from r²SCAN in VASP.", "check_against_measurements": {"summary": "Barriers for holes were compared with 18 photoemission values from three groups, mostly of simple oxides on GaN. A change of insulator within one group's values was 0.63 eV off, against 1.03 eV for predicting no change, but among the metal oxides alone it was hardly better than predicting no change. Barriers for electrons failed the same check (1.6 eV off, no better than no change), and oxynitrides, the interface's own dipole and the other properties are unchecked.", "properties": {"barrier for holes": {"bar": "missed, with an error in a change of 0.63 eV, where 0.5 was allowed and predicting no change gives 1.03", "least_change_taken_as_resolved": "0.65 eV"}}, "failed": {"barrier for electrons": "an error in a change of 1.63 eV, against a bar of 0.50 and 1.60 for predicting no change"}}, "known_limit": "Against 12 measured cases on GaN and SiC, ten of this method's conduction edges were within about 0.8 eV, as often high as low. MgO's was about 3 eV too low, and that of an oxide of Al and Ti 1.5 eV too high. So a change in the barrier for electrons between insulators was no better than predicting none.", "caveats": ["By our own rule, a cell is partly crystallised if its cations' strongest Bragg peak is over half a perfect crystal's. Glassy ones have 0.15 to 0.4 of it, and some lie between.", "The hybrid's gaps of these glasses can miss those of real films by about 2 eV either way. Silica's is 9.9 eV against a measured 8.9 (Afanas'ev and Stesmans, 2000), and MgO's barriers on GaN are 2.3 eV for holes and 0.1 for electrons, against a measured 1.2 and 2.8 (Supardan and colleagues, 2019)."], "quench_ps": 13.8, "partly_crystallised": false, "density_g_cm3": 4.401, "optical_permittivity_zz": 3.282, "gap_ev": {"r2scan": 3.066, "hse06": 3.98, "dielectric_dependent_pbe0": 5.168, "dielectric_dependent_pbe0_with_vibrations": 4.964}, "cations": {"Ba": {"anions_around": 5.185, "median_bond_angstrom": 2.68}, "Mg": {"anions_around": 4.0, "median_bond_angstrom": 1.979}}, "largest_force_left_ev_angstrom": 0.023, "structure_from_learned_potential": {"lattice_angstrom": [[12.578, 0.0, 0.0], [0.0, 12.578, 0.0], [0.0, 0.0, 12.578]], "sites_fractional": [["Ba", 0.8667, 0.8582, 0.275], ["O", 0.6835, 0.6128, 0.9608], ["O", 0.384, 0.7071, 0.1675], ["Ba", 0.797, 0.5569, 0.7851], ["Mg", 0.8979, 0.9308, 0.9578], ["O", 0.1671, 0.6696, 0.0921], ["O", 0.6678, 0.8077, 0.1429], ["Mg", 0.411, 0.1783, 0.7698], ["O", 0.0322, 0.9816, 0.898], ["O", 0.9142, 0.6467, 0.6162], ["O", 0.8231, 0.5694, 0.3863], ["O", 0.9982, 0.712, 0.3682], ["O", 0.2548, 0.9273, 0.0724], ["O", 0.6163, 0.9125, 0.9316], ["Mg", 0.1307, 0.3435, 0.4584], ["Ba", 0.1648, 0.1313, 0.631], ["Mg", 0.8827, 0.2761, 0.6604], ["Mg", 0.3024, 0.0218, 0.4266], ["Ba", 0.7156, 0.6794, 0.5529], ["Ba", 0.7243, 0.4483, 0.076], ["O", 0.6974, 0.3306, 0.9066], ["Ba", 0.5595, 0.9366, 0.3156], ["Ba", 0.7568, 0.139, 0.2796], ["Mg", 0.9202, 0.1457, 0.5109], ["Mg", 0.1119, 0.8121, 0.4094], ["Mg", 0.9204, 0.6132, 0.2696], ["O", 0.5644, 0.5004, 0.1838], ["Ba", 0.5191, 0.734, 0.0107], ["O", 0.2555, 0.2313, 0.7867], ["O", 0.3593, 0.9943, 0.288], ["O", 0.4693, 0.3499, 0.4544], ["O", 0.24, 0.471, 0.956], ["Ba", 0.2147, 0.1026, 0.9361], ["Ba", 0.4276, 0.0619, 0.0968], ["O", 0.6232, 0.5303, 0.6741], ["Mg", 0.9788, 0.375, 0.1228], ["O", 0.8997, 0.3859, 0.757], ["O", 0.922, 0.4312, 0.9875], ["O", 0.4166, 0.0835, 0.8928], ["Mg", 0.3093, 0.3579, 0.7077], ["Ba", 0.6004, 0.266, 0.576], ["O", 0.5983, 0.0754, 0.456], ["Ba", 0.6455, 0.127, 0.8806], ["Ba", 0.663, 0.6522, 0.2822], ["Ba", 0.0018, 0.6195, 0.0113], ["Mg", 0.1983, 0.2316, 0.2215], ["O", 0.6213, 0.0584, 0.1588], ["Ba", 0.4484, 0.9211, 0.7767], ["O", 0.8101, 0.0058, 0.8428], ["O", 0.995, 0.4934, 0.2161], ["Mg", 0.2198, 0.9717, 0.2201], ["Ba", 0.358, 0.774, 0.3843], ["Ba", 0.1871, 0.8245, 0.8991], ["O", 0.8515, 0.7867, 0.9178], ["Ba", 0.4516, 0.3377, 0.2528], ["O", 0.4602, 0.3174, 0.725], ["O", 0.7469, 0.8187, 0.6918], ["Mg", 0.7645, 0.7248, 0.0378], ["Mg", 0.3315, 0.2843, 0.4716], ["O", 0.325, 0.2351, 0.1213], ["O", 0.8432, 0.9751, 0.0971], ["O", 0.2305, 0.3466, 0.5756], ["O", 0.3437, 0.1394, 0.5151], ["O", 0.1165, 0.3034, 0.101], ["O", 0.8514, 0.6747, 0.1524], ["O", 0.9457, 0.1324, 0.6653], ["O", 0.3482, 0.6756, 0.9228], ["O", 0.1884, 0.8301, 0.2783], ["O", 0.8078, 0.2511, 0.5281], ["Mg", 0.6884, 0.9451, 0.0753], ["Ba", 0.144, 0.5733, 0.6212], ["O", 0.1126, 0.6488, 0.8132], ["Mg", 0.2596, 0.3714, 0.0721], ["Mg", 0.0638, 0.0731, 0.3817], ["Mg", 0.4707, 0.0547, 0.5472], ["O", 0.9543, 0.2084, 0.9049], ["O", 0.2008, 0.7459, 0.5218], ["Mg", 0.2452, 0.8814, 0.5872], ["Mg", 0.2942, 0.5919, 0.0514], ["O", 0.906, 0.0394, 0.3978], ["O", 0.314, 0.5122, 0.7207], ["O", 0.7096, 0.837, 0.4142], ["O", 0.3881, 0.9215, 0.5261], ["O", 0.0479, 0.212, 0.4591], ["Mg", 0.2563, 0.5794, 0.845], ["Mg", 0.2506, 0.7844, 0.145], ["Ba", 0.9597, 0.7997, 0.7253], ["Ba", 0.1674, 0.5479, 0.2839], ["O", 0.5246, 0.0867, 0.6903], ["O", 0.8684, 0.2789, 0.1888], ["Mg", 0.9404, 0.0851, 0.8146], ["O", 0.1554, 0.9691, 0.4695], ["Ba", 0.7411, 0.9769, 0.5591], ["O", 0.3264, 0.4826, 0.1661], ["Ba", 0.5281, 0.4651, 0.8383], ["Ba", 0.4526, 0.52, 0.5546], ["Mg", 0.8525, 0.3252, 0.8945], ["Ba", 0.086, 0.3658, 0.8652], ["O", 0.2395, 0.3192, 0.3454], ["O", 0.0478, 0.4778, 0.4586], ["O", 0.474, 0.6159, 0.3764], ["O", 0.128, 0.0927, 0.2436], ["Ba", 0.8904, 0.3756, 0.3753], ["Mg", 0.9499, 0.605, 0.4737], ["O", 0.2443, 0.9308, 0.7326], ["Mg", 0.4375, 0.5766, 0.2278], ["Ba", 0.98, 0.1293, 0.0919], ["Mg", 0.7338, 0.869, 0.8362]]}, "structure_after_r2scan": {"lattice_angstrom": [[12.682, 0.251, 0.062], [0.251, 12.5, -0.076], [0.062, -0.076, 12.449]], "sites_fractional": [["Ba", 0.8621, 0.8629, 0.2858], ["O", 0.6735, 0.6149, 0.9774], ["O", 0.3865, 0.687, 0.1643], ["Ba", 0.7867, 0.5478, 0.7883], ["Mg", 0.8885, 0.9231, 0.9537], ["O", 0.1729, 0.6547, 0.091], ["O", 0.6623, 0.8147, 0.1528], ["Mg", 0.4088, 0.1806, 0.7701], ["O", 0.0236, 0.9568, 0.8887], ["O", 0.89, 0.6578, 0.6259], ["O", 0.8229, 0.5795, 0.3861], ["O", 0.0003, 0.7171, 0.3781], ["O", 0.2677, 0.9152, 0.0664], ["O", 0.6127, 0.9281, 0.9489], ["Mg", 0.1225, 0.3438, 0.4622], ["Ba", 0.1628, 0.1279, 0.6344], ["Mg", 0.8833, 0.2702, 0.6557], ["Mg", 0.305, 0.0256, 0.4222], ["Ba", 0.6951, 0.6953, 0.5627], ["Ba", 0.7265, 0.4357, 0.0751], ["O", 0.7089, 0.3209, 0.9049], ["Ba", 0.5654, 0.9418, 0.3269], ["Ba", 0.7492, 0.1547, 0.2985], ["Mg", 0.9201, 0.1392, 0.5047], ["Mg", 0.1186, 0.8118, 0.406], ["Mg", 0.9267, 0.6191, 0.2728], ["O", 0.5744, 0.4684, 0.2027], ["Ba", 0.5138, 0.7467, 0.0141], ["O", 0.2539, 0.2349, 0.7841], ["O", 0.363, 0.9899, 0.2829], ["O", 0.4619, 0.3529, 0.4515], ["O", 0.252, 0.462, 0.9496], ["Ba", 0.22, 0.1173, 0.9471], ["Ba", 0.439, 0.0436, 0.0888], ["O", 0.6138, 0.5278, 0.6745], ["Mg", 0.9835, 0.3756, 0.1206], ["O", 0.9031, 0.3801, 0.7535], ["O", 0.9247, 0.4305, 0.984], ["O", 0.414, 0.0848, 0.8908], ["Mg", 0.3083, 0.3626, 0.7071], ["Ba", 0.5987, 0.2814, 0.5816], ["O", 0.5982, 0.0942, 0.4557], ["Ba", 0.6399, 0.1322, 0.8784], ["Ba", 0.6659, 0.6442, 0.2778], ["Ba", 0.0042, 0.6205, 0.0143], ["Mg", 0.1998, 0.229, 0.2167], ["O", 0.6224, 0.0715, 0.1736], ["Ba", 0.4613, 0.9195, 0.7621], ["O", 0.8058, 0.0001, 0.8317], ["O", 0.001, 0.4953, 0.2152], ["Mg", 0.227, 0.9667, 0.2136], ["Ba", 0.366, 0.7779, 0.3701], ["Ba", 0.1995, 0.8343, 0.8894], ["O", 0.8362, 0.7814, 0.9111], ["Ba", 0.4625, 0.3086, 0.2499], ["O", 0.4574, 0.3206, 0.7322], ["O", 0.6582, 0.8419, 0.7033], ["Mg", 0.7604, 0.7268, 0.0435], ["Mg", 0.3249, 0.2922, 0.4685], ["O", 0.3263, 0.2204, 0.1143], ["O", 0.8417, 0.9716, 0.0949], ["O", 0.2259, 0.3605, 0.5754], ["O", 0.3371, 0.1458, 0.5118], ["O", 0.1221, 0.3012, 0.0917], ["O", 0.8577, 0.6838, 0.1543], ["O", 0.94, 0.1205, 0.6604], ["O", 0.359, 0.6625, 0.9219], ["O", 0.192, 0.8269, 0.2715], ["O", 0.8057, 0.2493, 0.5232], ["Mg", 0.689, 0.9531, 0.0871], ["Ba", 0.1514, 0.5756, 0.6128], ["O", 0.1137, 0.6544, 0.8127], ["Mg", 0.2667, 0.3636, 0.0684], ["Mg", 0.0699, 0.0751, 0.3754], ["Mg", 0.4695, 0.0688, 0.5433], ["O", 0.9683, 0.1981, 0.9021], ["O", 0.2159, 0.7442, 0.5137], ["Mg", 0.2556, 0.8818, 0.5783], ["Mg", 0.3069, 0.58, 0.0528], ["O", 0.9142, 0.0451, 0.3805], ["O", 0.3159, 0.5184, 0.7176], ["O", 0.7136, 0.8503, 0.4313], ["O", 0.3981, 0.9281, 0.5196], ["O", 0.0475, 0.2106, 0.4644], ["Mg", 0.2547, 0.5804, 0.847], ["Mg", 0.2522, 0.7717, 0.1385], ["Ba", 0.9709, 0.7926, 0.7389], ["Ba", 0.1728, 0.5381, 0.2842], ["O", 0.5276, 0.0942, 0.6864], ["O", 0.8711, 0.2861, 0.1879], ["Mg", 0.9397, 0.0746, 0.8114], ["O", 0.1627, 0.97, 0.4638], ["Ba", 0.7255, 0.9913, 0.5859], ["O", 0.338, 0.4659, 0.1655], ["Ba", 0.5077, 0.4799, 0.8411], ["Ba", 0.4503, 0.5281, 0.5513], ["Mg", 0.8627, 0.3169, 0.8926], ["Ba", 0.0889, 0.3667, 0.8619], ["O", 0.2293, 0.3199, 0.3431], ["O", 0.0394, 0.4822, 0.4644], ["O", 0.4863, 0.6197, 0.3751], ["O", 0.1331, 0.0913, 0.2348], ["Ba", 0.8879, 0.3834, 0.3764], ["Mg", 0.9397, 0.6143, 0.4829], ["O", 0.2486, 0.9348, 0.7229], ["Mg", 0.4467, 0.5568, 0.232], ["Ba", 0.9729, 0.124, 0.0979], ["Mg", 0.7175, 0.8722, 0.8414]]}, "run_times": ["r²SCAN and HSE06 on the channel's crystal in our DFT code (4 atoms): 11 s on 16 vCPUs (Intel Xeon).", "melt, quench and vibrations of the glass with PET-MAD, 6 runs (108 atoms): 1,715 to 1,792 s each on 4 vCPUs (AMD EPYC).", "r²SCAN relaxation of the glass in our DFT code, 6 runs (108 atoms): 270 to 748 s each on 16 vCPUs (AMD EPYC, Intel Xeon).", "levels of the glass in our DFT code, once with HSE06 and twice with dielectric-dependent PBE0, 6 runs (108 atoms): 452 to 704 s each on 16 vCPUs (AMD EPYC, Intel Xeon).", "melt and quench of the insulator on the channel with PET-MAD, 10 runs (289 atoms): 1,244 to 2,192 s each on 16 vCPUs (AMD EPYC).", "r²SCAN relaxation of the stack in our DFT code, 10 runs (379 atoms): 431 to 1,512 s each on 16 vCPUs (AMD EPYC, Intel Xeon)."]}